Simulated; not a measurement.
{"material": "amorphous Ti₄₄Hf₃₂Y₂₄ oxide", "nominal_atomic_percent": {"Hf": 11.11, "O": 65.28, "Ti": 15.28, "Y": 8.33}, "how_its_cells_were_made": "The learned potential PET-MAD-S 1.6 cooled 6 melts of about 98 atoms (starting temperature 4200 to 4400 K) at 92 to 97 K/ps, with its pressure corrected to DFT's, to 45% of their starting temperature, and then to 300 K in a few ps. VASP, in r²SCAN+rVV10 without spin, then relaxed each glass's atoms and volume at 0 K. Springs kept the hot anions from pairing. So fast a quench leaves more disorder than a real glass has, and the composition may really crystallise or unmix.", "cell": "Number 4 of 6. One cell's values scatter about the glass's.", "atoms_in_the_cell": {"Hf": 11, "O": 64, "Ti": 15, "Y": 8}, "structure": {"method": "A learned potential's quench, last relaxed in r²SCAN+rVV10 by our DFT code.", "cubic_cell_side_angstrom": 10.54, "positions_angstrom": {"Hf": [[7.47, 6.64, 0.16], [9.47, 0.57, 4.1], [6.72, 6.08, 5.06], [9.32, 10.19, 0.66], [1.09, 2.1, 1.7], [1.12, 8.76, 6.27], [8.79, 4.69, 2.21], [10.34, 4.13, 9.79], [4.35, 0.96, 1.59], [9.12, 2.8, 6.58], [3.73, 6.03, 6.95]], "O": [[1.98, 5.13, 3.27], [9.07, 2.63, 4.37], [2.73, 7.53, 5.93], [0.19, 6.95, 5.54], [10.08, 8.34, 7.61], [5.75, 9.3, 4.64], [0.18, 4.02, 6.04], [2.28, 0.3, 1.36], [0.7, 1.88, 7.26], [7.67, 8.22, 6.93], [3.46, 6.07, 0.83], [5.62, 7.76, 10.09], [8.99, 3.08, 8.57], [1.81, 9.85, 7.96], [3.91, 8.47, 2.0], [0.69, 5.91, 0.28], [4.22, 8.23, 8.08], [2.97, 2.29, 2.77], [7.69, 2.84, 2.05], [1.49, 4.08, 8.6], [7.14, 2.93, 6.06], [6.3, 9.69, 8.5], [5.18, 4.66, 5.74], [7.26, 4.67, 3.71], [10.34, 9.49, 4.87], [8.71, 9.57, 2.72], [7.33, 0.68, 4.14], [0.8, 1.41, 3.8], [2.86, 2.46, 5.45], [6.11, 10.47, 1.87], [10.53, 3.83, 1.56], [0.46, 2.07, 10.23], [5.46, 7.03, 6.38], [2.46, 8.4, 10.38], [7.67, 0.54, 10.28], [9.0, 0.82, 6.33], [0.21, 8.74, 1.12], [8.25, 5.51, 6.19], [7.38, 6.5, 8.64], [5.42, 2.39, 3.96], [2.44, 4.96, 5.76], [7.67, 7.59, 4.09], [2.45, 10.09, 5.38], [5.06, 2.52, 0.64], [8.79, 6.62, 1.67], [8.42, 4.63, 0.12], [2.33, 3.61, 0.72], [4.55, 5.69, 8.82], [10.25, 10.26, 9.42], [5.88, 2.97, 8.58], [4.65, 10.41, 10.37], [8.17, 8.62, 10.32], [4.07, 0.23, 3.62], [5.1, 1.1, 6.49], [4.84, 6.37, 3.59], [1.67, 8.24, 3.2], [2.87, 1.55, 9.0], [6.08, 5.53, 1.11], [9.99, 5.48, 3.61], [6.5, 8.05, 1.74], [3.7, 3.69, 7.44], [9.91, 5.91, 8.65], [2.25, 6.71, 8.44], [9.87, 1.06, 1.95]], "Ti": [[6.99, 9.09, 3.21], [0.74, 5.38, 4.89], [1.87, 5.19, 1.41], [5.57, 0.64, 4.75], [7.28, 2.79, 3.82], [4.96, 6.81, 1.82], [6.15, 7.84, 8.01], [5.47, 3.01, 6.86], [6.28, 9.58, 0.12], [1.85, 3.41, 6.96], [2.09, 8.99, 1.56], [2.49, 1.12, 4.38], [8.88, 6.73, 7.39], [1.15, 0.95, 8.78], [3.63, 7.19, 9.55]], "Y": [[4.07, 10.43, 8.2], [3.68, 8.47, 4.25], [7.18, 2.72, 10.37], [3.83, 3.65, 9.63], [8.49, 10.0, 7.98], [9.97, 7.76, 3.3], [3.79, 4.05, 4.05], [0.52, 7.76, 9.53]]}}, "density": {"method": "The volume that VASP's r²SCAN+rVV10 gave after the learned potential's quench.", "known_error": "It was 4% from the measured density (root mean square) in 45 oxide glasses and dense films.", "g_per_cm3": 6.26}, "thermal_conductivity": {"method": "Calculated by the harmonic theory of Allen and Feldman, in r²SCAN+rVV10 without spin, by our plane-wave PAW DFT code. That relaxed the cell's atoms again at its volume, to 0.003 eV/Å, and found its force constants by perturbation theory, at 500 eV and Γ. They were interpolated to 4×4×4 wavevectors, with the long-ranged forces of the Born charges. A mode's diffusivity sums its couplings to the others by the heat flux, and we gave that sum's delta function a Gaussian's standard deviation of 1.2 meV, which is four spacings of the lower half of the modes. The modes have Bose–Einstein statistics, and the structure is frozen at every temperature. Anharmonicity, the long free paths of sound waves, any electrons' heat and a film's interfaces are left out.", "known_error": "It usually reads low, and it failed its check on films. For about 55 bulk oxide glasses at room temperature, it gave a median 0.8 of the measured value, and 0.65 to 1.1 for eight in ten. About a quarter of those were measured as diffusivities, which we multiplied by our own heat capacities. For 19 oxide and nitride films the median was 0.8 too, but that range was 0.5 to 1.6, and it predicted the changes between one laboratory's films no better than assuming none. In–Zn and In–Ga–Zn oxides read 0.45 to 0.75, and no oxide of Hf or Zr could be checked. Other temperatures are nearly unchecked, and the cold values can be much lower still, as Si₃N₄'s was at 100 K.", "at_300_k_w_per_m_k": 0.926, "along_x_y_and_z_at_300_k_w_per_m_k": [0.992, 0.875, 0.909], "by_temperature_w_per_m_k": {"100 K": 0.425, "150 K": 0.613, "200 K": 0.753, "250 K": 0.853, "300 K": 0.926, "400 K": 1.02, "500 K": 1.07, "600 K": 1.1}}, "dielectric_response": {"method": "Perturbation theory in r²SCAN+rVV10 by our DFT code, on a shifted 2×2×2 mesh, with the ions' part from the harmonic modes at Γ. One soft mode can dominate that part in a cell.", "known_error": "These weren't themselves checked against measurements. In 356 oxide cells both constants were a median 2% above those of a method in VASP, whose static constant erred by about 25% against measured oxides. That one was 1.6 to 1.8 times too high for five of nine films with much La or Zr, and only 0.4 to 0.6 of the four highest measured constants, those of Nb₂O₅, SrTa₂O₆, LaLuO₃ and a bismuth borate.", "electronic_dielectric_constant": 4.74, "static_dielectric_constant": 20.7, "mean_born_charges_e": {"Hf": 5.26, "O": -2.5, "Ti": 4.68, "Y": 3.98}}, "run_times": ["r²SCAN+rVV10 relaxation, perturbation theory with a field and Allen–Feldman sums in our DFT code (98 atoms): 640 s on 16 vCPUs (AMD EPYC)."]}